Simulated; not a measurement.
{"formula": "K3Na3NiF8", "space_group": "R-3m", "property": "refractive index and optical absorption", "method": {"name": "r²SCAN+U by independent particles, moved to HSE06's gap, without excitons, local fields, phonons or spin–orbit coupling", "program": "dft", "known_error": "We have no test on magnets, and in our tests on 54 other crystals with direct gaps over 1.2 eV, it missed the refractive index measured below the gap by 3% on average."}, "notes": ["In a magnet one shift for all transitions is crude, and those within an ion's own shell, which colour many such crystals, are missing.", "The onsets share the error of HSE06's gap. In our tests on 44 magnetic insulators of 3d metals, HSE06 missed the measured gap, mostly an edge of absorption, by 0.7 eV on average, and was usually too wide.", "Coordinates of k are in the reciprocal axes of the conventional cell.", "The remaining notes are on the crystal's structure and ground state.", "In our tests on five chlorides and bromides, the gap in r²SCAN with a U was up to 1.5 eV too narrow. We have tested no fluoride, whose gap may be several eV too narrow.", "r²SCAN+U can choose the wrong magnetic order, or give one to a crystal that really has none."], "caution": "The crystal's structure or ground state is in some doubt; see the notes after the results.", "structure": {"cell": {"a": 6.708, "c": 17.841}, "sites": [["K", "9d", 0.5, 0, 0.5], ["Na", "9e", 0.5, 0, 0], ["Ni", "3a", 0, 0, 0], ["F", "6c", 0, 0, 0.2627], ["F", "18h", 0.1463, 0.8537, 0.0631]], "relaxed_in": "r²SCAN+U (U = 2.4 eV on Ni)", "starting_structure": "a calculated one from the Alexandria database"}, "values": {"refractive_index_at_long_wavelengths": 1.39, "electronic_permittivity": 1.92, "refractive_index_at_589_nm": 1.39, "refractive_index_at_589_nm_by_polarisation": {"across c": 1.39, "along c": 1.4}, "birefringence_at_long_wavelengths": 0.005, "birefringence_at_589_nm": 0.005, "abbe_number": 84, "onset_of_direct_absorption_at_1_per_μm_eV": 7.46, "onset_above_band_gap_eV": 1.24, "onset_of_direct_absorption_at_10_per_μm_eV": 7.8, "direct_absorption_at_589_nm_per_μm": 0, "efficiency_of_an_ideal_solar_cell_0.5_μm_thick_by_direct_absorption_percent": 0.0}, "ground_state": {"method": "r²SCAN+U", "program": "dft", "energy_above_hull_meV_per_atom": 50, "magnetic_order": "ferromagnetic", "kind_of_order_is_decided_in_this_method": false}, "notes_on_the_results": {"notes": ["Every transition is moved up by 0.92 eV, which makes the least direct gap 6.30 eV, as in HSE06. The band gap in HSE06 is 6.22 eV, and without a phonon or the flip of a spin nothing is absorbed between the two.", "The transition across r²SCAN+U's least direct gap, at the zone-boundary point k = (0, 0.5, 1), is forbidden or nearly so: its Kane energy 2|p|²/m is under 0.01 eV. No transition at that point up to 3.0 eV higher has a mean Kane energy of 1 eV.", "Direct absorption that is under 1 per μm, but can still matter in a thick piece, begins at the least direct gap of 6.30 eV.", "Some polarisation reaches 1 per μm at 7.43 eV, and at 7.61 eV all of them do, a spread of 0.18 eV. By axis, it is first reached at 7.43 eV across c and 7.61 eV along c.", "Up to 13 eV, the mean ε₂, smoothed by 0.1 eV, has peaks of 0.69 at 8.0 eV, 1.2 at 9.2 eV, 1.1 at 11.6 eV and 1.3 at 12.6 eV.", "The remaining notes are on the crystal's structure and ground state.", "The magnetic order is undecided, since the lowest states are too close to rank with confidence."]}, "run_times": {"this_property": ["HSE06 single point with band energies (15 atoms, 3×3×3 k-mesh, bands at 3 k-points, spin-polarised): 35 s on 16 vCPUs (Intel Xeon).", "r²SCAN+U single point with independent-particle optics (15 atoms, 6×6×6 k-mesh, 119 bands, k·p interpolation between the k-points, spin-polarised): 42 s on 16 vCPUs (Intel Xeon).", "r²SCAN+U single point with independent-particle optics (15 atoms, 6×6×6 k-mesh, 1 k-point for the optics, 36 empty bands, spin-polarised): 28 s on 16 vCPUs (Intel Xeon).", "Together these used 28 vCPU-minutes."]}}